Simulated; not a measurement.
{"formula": "Fe3Sb(PO4)4", "space_group": "Pm", "property": "Bader charges", "method": {"name": "r²SCAN+U (U = 2.5 eV on Fe), with Bader's analysis of the density", "program": "our DFT code", "known_error": "In our tests on over 100 crystals, our DFT code's and VASP's mean charges of an element differed by 0.01 e in the median, and by about 0.3 e at most, in perchlorates, where our DFT code's match a calculation with all the electrons."}, "notes": ["Sites are numbered by element in the order of the structure's list, and are given only where an element's atoms differ by 0.05 e or more.", "A Bader charge is not an oxidation state: in a salt it's usually smaller, and in an alloy it also counts how the atoms share the space.", "Our own script averages the atoms' charges, and gives any maximum of the density on a bond between two like atoms of a non-metal or metalloid to those atoms.", "Electrons between the atoms, as in an electride, count as an atom's unless the density has a maximum there.", "The values leave out spin–orbit coupling.", "The remaining notes are on the crystal's structure and ground state.", "r²SCAN+U can choose the wrong magnetic order, or give one to a crystal that really has none."], "caution": "The crystal's structure or ground state is in some doubt; see the notes after the results.", "values": {"mean_charges_e": {"Fe": 1.88, "Sb": 2.55, "P": 3.87, "O": -1.48}, "charges_of_unlike_sites_e": {"Fe1": 2.02, "Fe2": 1.59, "Fe3": 2.02, "O1": -1.54, "O2": -1.47, "O3": -1.52, "O4": -1.49, "O5": -1.46, "O6": -1.48, "O7": -1.48, "O8": -1.49, "O9": -1.48, "O10": -1.47, "O11": -1.47, "O12": -1.44}, "mean_basin_volumes_Å3": {"Fe": 8.8, "Sb": 12.6, "P": 2.8, "O": 15.0}}, "structure": {"cell": {"a": 4.868, "b": 5.973, "c": 9.956, "beta": 91.58}, "sites": [["Fe", "1a", 0, 0, 0], ["Fe", "1a", 0.391, 0, 0.5054], ["Fe", "1b", 0.5063, 0.5, 0.9547], ["Sb", "1b", 0.8834, 0.5, 0.4444], ["P", "1a", 0.5446, 0, 0.8254], ["P", "1a", 0.8392, 0, 0.3123], ["P", "1b", 0.0679, 0.5, 0.1276], ["P", "1b", 0.3242, 0.5, 0.6387], ["O", "1a", 0.1406, 0, 0.3468], ["O", "1a", 0.2385, 0, 0.8513], ["O", "1a", 0.5991, 0, 0.6774], ["O", "1a", 0.7892, 0, 0.1614], ["O", "1b", 0.1494, 0.5, 0.2775], ["O", "1b", 0.2901, 0.5, 0.7889], ["O", "1b", 0.6308, 0.5, 0.609], ["O", "1b", 0.7574, 0.5, 0.1088], ["O", "2c", 0.204, 0.2987, 0.0548], ["O", "2c", 0.1702, 0.3011, 0.5668], ["O", "2c", 0.6927, 0.2014, 0.8999], ["O", "2c", 0.6844, 0.199, 0.3817]], "relaxed_in": "r²SCAN+U (U = 2.5 eV on Fe)", "starting_structure": "a calculated one from the Materials Project"}, "ground_state": {"method": "r²SCAN+U", "program": "our DFT code", "energy_above_hull_meV_per_atom": 76, "magnetic_order": "antiferromagnetic", "kind_of_order_is_decided_in_this_method": false}, "notes_on_the_results": {"notes": ["The remaining notes are on the crystal's structure and ground state.", "The magnetic order is undecided, since the lowest states are too close to rank with confidence.", "The ground state's Fermi level lies about 0.7 eV above a gap of about 0.9 eV, with 4 electrons between them for every 48 atoms.", "The crystal comes out as a metal with its U, which suits insulators: a U favours moments, and an order of charges or orbitals that would open a gap can be missed."]}, "run_times": {"this_property": ["Our DFT code, r²SCAN+U single point with Bader charges (48 atoms, 160 k-points, spin-polarised): 3.9 min on 16 vCPUs (AMD EPYC)."]}}